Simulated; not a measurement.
{"step": "Rh(cod)(Cp)* → Rh(cyclo[CCH2CH2CHCHCH2CH2CH])(Cp)* + H*", "covered_by": "NH*, 14 in the cell, or 7.9 a nm²", "abbreviations": {"cod": "1,5-cyclooctadiene, C8H12", "Cp": "cyclopentadienyl, C5H5"}, "face": "Rh(211)", "about": "Part of a network of reactions for the thermal atomic layer deposition of Rh on itself. The slab was cut from the crystal at rev-vdW-DF2's lattice (a = 3.811 Å), and is 8.4 Å thick, with its lowest 50% of atoms held. It has (111) terraces three atoms wide, between (100) steps. In rev-vdW-DF2's tests of this slab with Cl, CO and an adatom, a finer k-mesh than the energies' moved an energy of adsorption by up to 0.02 eV (1.3%), a wider cell (where the site was the same) by 0.006 eV (0.4%), and more held layers by 0.03 eV (1.7%), where the percentages are of those energies' mean size. The clean slab has no moment in rev-vdW-DF2, but r²SCAN+rVV10 has a magnetic state that is 2 meV an atom lower, which isn't used.", "method": "Plane-wave PAW DFT in our DFT code. rev-vdW-DF2 made the structures and vibrations, from starts that learned potentials proposed, and r²SCAN+rVV10, optB88-vdW and RPBE are single points on those structures. optB88-vdW is close kin to rev-vdW-DF2, so their agreement shows little. RPBE has no dispersion, so it binds large fragments too weakly, to the slab and to each other. A star marks what is adsorbed. Energies are electronic, with no zero-point energy unless they say so. PET-MAD ran with D3 dispersion. The slab is Rh120, with its lowest 60 atoms held, in a cell of 1.78 nm² by 30 Å, with a dipole correction. Its k-mesh is 2×2 shifted for structures and 2×2 shifted for energies, which are extrapolated from a Gaussian smearing of 0.2 eV. Each energy had a search for lower electronic states. rev-vdW-DF2's also tested for a magnet, and the other methods have spin only where it found one. In a bond or a structure the slab's atoms are marked (s) and the layer's (l), and z is from the slab's highest atom under the layer alone. Atoms count as bonded within 1.22 times the sum of their covalent radii plus 0.1 Å, and hollows of different stacking aren't told apart. Wavenumbers are with the slab held still, so by the reduced mass the stretch of a bond to one of its atoms is too low, by up to about half where that atom is much the lighter. The layer is held still too, so the stretch of a heavy atom's bond to one of its light atoms can be several times too low. The layer's copies are spectators, and whatever the equation names is added to them. Every structure has that same count, which stay whole on the slab but are arranged anew, and its energy is taken against the layer alone, as its own search arranged it, which needn't be the lowest way. What is added can squeeze the spectators into the rest of a small cell, which can cost more than on a wide face at this coverage. Only a metal atom that is added, bare or in a complex, may bond to spectators, and not if one of its ligands is their like. Any other bond to one counts as another species, and so as another step. Whether such a layer would form, or last at a process's temperature, isn't tested here. Each reactant and product is at its lowest found, in a cell of its own with the whole layer. But Rh(cod)(Cp)* was sought by landing the free molecule, so a lower form may lie behind a barrier. A path may pass through such a form, and the values still count from the given one.", "the_layer_alone_in_rev-vdW-DF2": {"copies_by_their_bonds": {"N to 3 Rh": 10, "N to 4 Rh": 4}}, "search": "The learned potential PET-MAD began 18 scans and 40 guesses with the bonds half made, tried tops in 64 further arrangements of the spectators, and refined the lowest. DFT tried 2 of its lowest paths, and a lower one may exist. Moves between sites, of the spectators too, are taken to be faster than the step.", "known_errors": ["Against 15 barriers of small molecules on Ru, Rh, Ir and NiAl, derived from measurements (three are those of functionals that match molecular beams, one of them RPBE), the mean absolute error was 0.41 eV (46% of the mean size) in rev-vdW-DF2, 0.50 (55%) in r²SCAN+rVV10, 0.35 (39%) in optB88-vdW and 0.16 (18%) in RPBE. On average rev-vdW-DF2 put the 7 from the gas 0.56 eV (77%) too low, the 5 splittings on the surface 0.29 eV (31%) too low and the 3 recombinations 0.28 eV (22%) too high. In rev-vdW-DF2, 29 differences between them of over 0.2 eV (0.87 on average) were 58% off, and 86% had the right sign. So rev-vdW-DF2 missed our pass mark (0.2 eV and 25%, with differences under 50% off and 85% right in sign). RPBE met it. Trends between faces are barely tested. No measured case had a halogen, a precursor or a large ligand, or was on Mo or a silicide.", "In all 26 whole reactions that were checked against tabulated enthalpies (of metal halides, carbonyls and RuO₄), all four methods put the way from the gaseous precursor to the film too far uphill, by a mean 1.6 to 1.9 eV a molecule (47% to 57% of the mean size). Their spread doesn't show this error, and how it's shared among the steps is unknown.", "That check is of clean faces. Among spectators only two values were checked, water's binding among O on Ru and CO's barrier to burning among O on Rh (with 0.44 of a layer, against the measured 0.5), and the mean absolute error was 0.18 eV (20% of the mean size) in rev-vdW-DF2, 0.33 (37%) in r²SCAN+rVV10, 0.18 (21%) in optB88-vdW and 0.27 (30%) in RPBE. These are too few for a pass.", "A lower arrangement may exist. A fragment that is no step's reactant has seldom had such a start.", "Of 161 random states and tops on covered faces, a search twice as long from another seed found one lower by over 0.1 eV for 29 (18%), by 1.12 eV at most, and only a higher one for 25. It found one for 1 of the 2 that had none.", "In 14 random cases with no spin in the narrower cells, VASP's r²SCAN+rVV10 gave the saddles' heights over their two ends within 0.008 eV of this program's on average (1.0% of their mean size), and 0.04 eV at worst."], "outcome": "The top is a saddle that was converged on DFT's forces, with a negative curvature along its mode. DFT relaxations from its two sides gave the structures before and after it. Those could stop at 0.05 eV/Å, so either may be a shelf and no true minimum.", "top_above_the_reactants_eV": {"covered": {"rev-vdW-DF2": 1.36, "r²SCAN+rVV10": 1.31, "optB88-vdW": 1.45, "RPBE": 1.89, "range": "0.58 eV, 39% of their mean size (0.14 eV without RPBE)"}, "clean": {"rev-vdW-DF2": 0.34, "r²SCAN+rVV10": 0.33, "optB88-vdW": 0.42, "RPBE": 0.36}}, "top_above_the_free_molecule_eV": {"covered": {"rev-vdW-DF2": 0.34, "r²SCAN+rVV10": 0.02, "optB88-vdW": 0.22, "RPBE": 2.39, "range": "2.37 eV, 319% of their mean size (0.32 eV without RPBE)", "signs": "too near zero to tell"}, "clean": {"rev-vdW-DF2": -2.82, "r²SCAN+rVV10": -3.44, "optB88-vdW": -2.65, "RPBE": 0.55}}, "rise_of_the_top_from_the_clean_face_eV": {"rev-vdW-DF2": 3.17, "r²SCAN+rVV10": 3.46, "optB88-vdW": 2.86, "RPBE": 1.84, "range": "1.62 eV, 57% of their mean size (0.60 eV without RPBE)", "signs": "agree"}, "rates": {"about": "By transition-state theory, at kT/h over the highest in free energy of the top and the two sides, with no tunnelling, diffusion or count of equivalent paths. Where two fragments meet, a constant is per site, and is to be multiplied by both coverages. The adsorbate's atoms vibrate harmonically on a rigid slab, with imaginary modes and those under 50 cm⁻¹ raised to that, which understates the entropy of what is loosely bound. They leave out the layer's own vibrations and the entropy of its arrangements. The products apart have no energy here, so no rise to them is counted.", "°C": [200, 300, 400], "forward": {"rev-vdW-DF2_zero_point_change_to_the_top_eV": -0.15, "rev-vdW-DF2_prefactor_over_the_top_at_300_°C_per_s": "1.6e+12", "log10_rate_constant_per_s": {"rev-vdW-DF2": [-0.7, 1.6, 3.2], "r²SCAN+rVV10": [-0.2, 2.0, 3.6], "optB88-vdW": [-1.8, 0.7, 2.5], "RPBE": [-6.4, -3.1, -0.8], "range": [6.2, 5.1, 4.4], "range_without_RPBE": [1.6, 1.3, 1.1]}}, "from_the_gas": {"about": "Of an ideal gas that is trapped at every collision, and then either leaves or takes this step, on 15 sites a nm². It assumes a free way to where the path begins, which may be a ready hole in the layer, so the real chance may be orders of magnitude lower.", "collisions_per_site_and_s_at_10_Pa": [4900.0, 4400.0, 4100.0], "log10_chance_per_collision_if_the_way_in_is_free": {"rev-vdW-DF2": [-8.5, -7.9, -7.5], "r²SCAN+rVV10": [-5.2, -5.1, -5.1], "optB88-vdW": [-7.2, -6.8, -6.5], "RPBE": [-30.3, -25.9, -22.8], "range": [25.1, 20.8, 17.7], "range_without_RPBE": [3.3, 2.8, 2.4]}}}, "in_rev-vdW-DF2": {"apart": {"Rh(cod)(Cp)*": "no bond to the slab"}, "along_the_path": {"before": {"eV_against_the_top_on_the_structures_mesh": -1.31, "parting_C12–H13_Å": 1.1, "bonded": "no bond to the slab"}, "top": {"eV_against_the_top_on_the_structures_mesh": 0.0, "parting_C12–H13_Å": 1.78, "bonded": "C to 1 Rh; H to 1 Rh"}, "after": {"eV_against_the_top_on_the_structures_mesh": -0.49, "parting_C12–H13_Å": 3.27, "bonded": "C to 1 Rh; H to 3 Rh"}}, "at_the_top": {"bonds_to_the_slab_Å": {"C12–Rh(s)": [2.19], "H13–Rh(s)": [1.59]}, "own_bonds_Å": {"Rh1–C2": 2.11, "Rh1–C4": 2.13, "C2–C4": 1.43, "C4–C6": 1.52, "C6–C9": 1.54, "Rh1–C12": 2.19, "C9–C12": 1.52, "Rh1–C14": 2.12, "C12–C14": 1.42, "C14–C16": 1.53, "C2–C19": 1.51, "C16–C19": 1.53, "Rh1–C22": 2.29, "Rh1–C24": 2.28, "C22–C24": 1.42, "Rh1–C26": 2.24, "C24–C26": 1.44, "Rh1–C28": 2.27, "C26–C28": 1.43, "Rh1–C30": 2.23, "C22–C30": 1.44, "C28–C30": 1.43}, "bader_charge_e": -0.11, "bader_charges_e": {"Rh1": 0.48, "C2": -0.08, "C4": -0.09, "C6": 0.05, "C9": 0.03, "C12": -0.2, "C14": -0.08, "C16": 0.05, "C19": 0.06, "C22": -0.11, "C24": -0.13, "C26": -0.12, "C28": -0.09, "C30": -0.1}, "work_function_eV": {"the_layer_alone": 3.48, "with_it": 3.35}, "wavenumbers_cm-1": "785i 37 47 49 78 89 114 125 136 153 196 226 245 285 299 321 327 354 382 397 458 485 512 576 578 589 597 680 686 760 773 796 803 808 812 819 843 846 865 878 883 898 914 958 966 977 985 1002 1007 1036 1047 1053 1076 1102 1144 1164 1182 1199 1219 1242 1245 1277 1283 1304 1316 1330 1338 1350 1376 1391 1416 1422 1427 1435 1440 1461 1961 2813 2884 2914 2932 2940 2950 2953 2975 3002 3010 3020 3058 3093 3116 3128 3151", "to_the_nearest_spectators_Å": ["H15–H(l) 2.12", "H11–H(l) 2.36", "C24–H(l) 2.40"], "structure_Å": "Rh1 0.00 0.00 3.62; C2 -0.17 1.25 5.31; H3 0.49 0.88 6.11; C4 0.46 1.98 4.26; H5 1.55 2.08 4.33; C6 -0.25 3.06 3.48; H7 0.48 3.81 3.14; H8 -0.95 3.60 4.14; C9 -0.99 2.51 2.23; H10 -1.89 3.13 2.03; H11 -0.34 2.65 1.35; C12 -1.40 1.05 2.30; H13 -0.92 -0.11 1.05; C14 -2.05 0.51 3.45; H15 -2.62 -0.42 3.31; C16 -2.58 1.41 4.57; H17 -2.75 2.43 4.18; H18 -3.56 1.04 4.90; C19 -1.60 1.44 5.76; H20 -1.71 2.38 6.34; H21 -1.85 0.62 6.44; C22 2.05 -0.95 3.23; H23 2.94 -0.36 2.99; C24 1.13 -1.46 2.28; H25 1.20 -1.31 1.20; C26 0.08 -2.15 3.00; H27 -0.76 -2.66 2.53; C28 0.39 -2.10 4.39; H29 -0.18 -2.56 5.19; C30 1.57 -1.31 4.53; H31 2.06 -1.06 5.47; Rh(s) -2.23 0.47 0.36; H(l) -3.47 -1.53 1.73; H(l) -0.94 4.83 0.67; H(l) 0.68 -3.17 0.67"}}, "notes": ["Rh(cod)(Cp)* is bound differently on the clean face (Rh to 5 Rh; C to 1 Rh (×5)), so the two faces' values are of unlike states.", "The two faces' tops are bound in unlike ways, so their difference includes a change of path.", "In RPBE the reactant lies above the free molecule at this structure, so barriers and rates from that state mean little there."], "doubts": ["Some of these results are doubtful; see the notes after them."], "notes_on_the_results": {"doubts": ["Rh(cod)(Cp)* on the clean face has a ring that lies on the slab, and holds its Rh by only one carbon, so it's well on the way to splitting."]}, "run_times": ["a search for a fragment's layers with the learned potential PET-MAD (200 atoms): 6,459 s on 16 vCPUs (Intel Xeon).", "anneals by molecular dynamics, and relaxations with a learned potential, and not DFT (148 atoms): 104 s on one shared H100.", "relaxations with a learned potential, and not DFT (148 atoms): 1 s on one shared H100.", "rev-vdW-DF2 relaxation of a slab in our DFT code, 5 runs (148 atoms): 178 to 602 s each on 16 vCPUs (AMD EPYC, Intel Xeon).", "rev-vdW-DF2 single point on a slab in our DFT code, with a search for lower electronic states, 4 runs (148 to 179 atoms): 140 to 2,606 s each on 16 vCPUs (AMD EPYC, Intel Xeon).", "a search for a fragment's poses with the learned potential PET-MAD (151 atoms): 1,930 s on 16 vCPUs (Intel Xeon).", "a search for a step's saddles with the learned potential PET-MAD, 2 runs (151 to 179 atoms): 1,233 to 3,486 s each on 16 vCPUs (Intel Xeon).", "a search for a fragment's poses among spectators with the learned potential PET-MAD (179 atoms): 2,354 s on 16 vCPUs (Intel Xeon).", "rev-vdW-DF2 search for a saddle and its ends in our DFT code, with the learned potential PET-MAD choosing the steps (179 atoms): 3,005 s on 16 vCPUs (AMD EPYC).", "r²SCAN+rVV10 single point on a slab in our DFT code, with a search for lower electronic states, 2 runs (148 to 179 atoms): 606 to 1,490 s each on 16 vCPUs (Intel Xeon).", "optB88-vdW single point on a slab in our DFT code, with a search for lower electronic states, 2 runs (148 to 179 atoms): 146 to 209 s each on 16 vCPUs (AMD EPYC, Intel Xeon).", "RPBE single point on a slab in our DFT code, with a search for lower electronic states, 2 runs (148 to 179 atoms): 141 to 284 s each on 16 vCPUs (Intel Xeon).", "rev-vdW-DF2 force constants of an adsorbate by finite differences in our DFT code, 6 runs (179 atoms): 2,002 to 8,186 s each on 16 vCPUs (AMD EPYC, Intel Xeon)."]}